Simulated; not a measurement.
{"formula": "Ba3WO6", "space_group": "P-1", "property": "electric field gradients and quadrupole couplings", "method": {"name": "r²SCAN", "program": "dft", "known_error": "In our tests on 74 crystals, 83 quadrupole couplings of various elements lay typically 10% from the measured ones, and within 25% four times in five, though small ones can be far off."}, "notes": ["The gradients are for atoms at rest. Vzz is the tensor's principal value of largest size. A coupling is the size of eQVzz/h, for the isotope's tabulated quadrupole moment Q (Stone, IAEA, INDC(NDS)-0833, 2021). A site's number counts its element's sites in the structure's order.", "Spin–orbit coupling is left out, which can move the gradients at and beside W. In our tests it moved some heavy elements' by next to nothing, and Bi's in Bi₂Se₃ by over half.", "We haven't compared a gradient at W with measurement, so the known error doesn't cover it.", "The remaining notes are on the crystal's structure and ground state.", "In a wide-gap oxide of Ti, V, Nb, Ta, Mo or W, the gap in r²SCAN is typically 0 to 15% below the measured edge of absorption, by our tests."], "structure": {"cell": {"a": 6.063, "b": 6.541, "c": 8.785, "alpha": 86.46, "beta": 90.06, "gamma": 89.73}, "sites": [["Ba", "2i", 0.2462, 0.2945, 0.2423], ["Ba", "2i", 0.2461, 0.7775, 0.4989], ["Ba", "2i", 0.2488, 0.8219, 0.0348], ["W", "2i", 0.2542, 0.2224, 0.7358], ["O", "2i", 0.0043, 0.0321, 0.729], ["O", "2i", 0.0692, 0.4481, 0.686], ["O", "2i", 0.1975, 0.2331, 0.9531], ["O", "2i", 0.3076, 0.1777, 0.5255], ["O", "2i", 0.4428, 0.9771, 0.7911], ["O", "2i", 0.4831, 0.6198, 0.257]], "relaxed_in": "r²SCAN", "starting_structure": "a calculated one from the Alexandria database"}, "values": {"sites": {"Ba1": {"Vzz_1e21_V_per_m2": -11.0, "asymmetry": 0.28, "isotope": "137Ba", "quadrupole_coupling_size_MHz": 63.0, "highest_NQR_line_MHz": 31.9}, "Ba2": {"Vzz_1e21_V_per_m2": -8.32, "asymmetry": 0.21, "isotope": "137Ba", "quadrupole_coupling_size_MHz": 47.4, "highest_NQR_line_MHz": 23.9}, "Ba3": {"Vzz_1e21_V_per_m2": 16.4, "asymmetry": 0.41, "isotope": "137Ba", "quadrupole_coupling_size_MHz": 93.4, "highest_NQR_line_MHz": 48.0}, "W": {"Vzz_1e21_V_per_m2": 4.89, "asymmetry": 0.35}, "O1": {"Vzz_1e21_V_per_m2": 0.98, "asymmetry": 0.31, "Vzz_axis": "at 32° to its shortest bond (to W)", "isotope": "17O", "quadrupole_coupling_size_MHz": 0.607, "highest_NQR_line_MHz": 0.179}, "O2": {"Vzz_1e21_V_per_m2": 1.19, "asymmetry": 0.78, "Vzz_axis": "at 74° to its shortest bond (to W)", "isotope": "17O", "quadrupole_coupling_size_MHz": 0.736, "highest_NQR_line_MHz": 0.202}, "O3": {"Vzz_1e21_V_per_m2": -0.54, "asymmetry": 0.32, "Vzz_axis": "at 62° to its shortest bond (to W)", "isotope": "17O", "quadrupole_coupling_size_MHz": 0.336, "highest_NQR_line_MHz": 0.099}, "O4": {"Vzz_1e21_V_per_m2": 0.93, "asymmetry": 0.75, "Vzz_axis": "at 40° to its shortest bond (to W)", "isotope": "17O", "quadrupole_coupling_size_MHz": 0.574, "highest_NQR_line_MHz": 0.158}, "O5": {"Vzz_1e21_V_per_m2": -1.31, "asymmetry": 0.47, "Vzz_axis": "at 89° to its shortest bond (to W)", "isotope": "17O", "quadrupole_coupling_size_MHz": 0.811, "highest_NQR_line_MHz": 0.234}, "O6": {"Vzz_1e21_V_per_m2": 0.64, "asymmetry": 0.38, "Vzz_axis": "at 75° to its shortest bond (to W)", "isotope": "17O", "quadrupole_coupling_size_MHz": 0.393, "highest_NQR_line_MHz": 0.115}}}, "ground_state": {"method": "r²SCAN", "program": "dft", "energy_above_hull_meV_per_atom": 37, "magnetic_order": "none"}, "notes_on_the_results": {"notes": ["By Löwdin's projections, O1's p orbital along the axis of Vzz holds 1.63 electrons, and the two across it 1.67 each on average; O2's p orbital along the axis of Vzz holds 1.63 electrons, and the two across it 1.65 each on average; O5's p orbital along the axis of Vzz holds 1.67 electrons, and the two across it 1.65 each on average. These counts move charge from anions to cations, so they compare only between sites with like neighbours, and to about 0.03 electron. In our tests an imbalance of under 0.2 electron followed the gradient poorly.", "The remaining notes are on the crystal's structure and ground state.", "The crystal lies 37 meV per atom above another structure of this formula, one built by analogy with a form of Sr₃WO₆, in space group P1."]}, "run_times": {"this_property": ["r²SCAN single point with electric field gradients (20 atoms, 108 k-points): 11 s on 16 vCPUs (AMD EPYC).", "r²SCAN single point (20 atoms, 108 k-points): 17 s on 16 vCPUs (AMD EPYC).", "Together these used 7.5 vCPU-minutes."]}}